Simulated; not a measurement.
{"formula": "SrCa7Mn5Ti3O22", "space_group": "P1", "property": "orbital make-up of the electronic states", "method": {"name": "r²SCAN+U (U = 1.7 eV on Mn and 1.4 eV on Ti), with Löwdin's projections of the states", "program": "our DFT code", "known_error": "In our tests on eleven compounds of Cr to Ni, VASP's U, which acts on other orbitals than our DFT code's, gave the d states 1 to 9 points more of the valence edge, in one made the lowest empty state another band's, and moved the d states' centre up by up to 0.4 eV and the anion's p down by up to 0.6 in the five where those were compared, while another choice of orbitals often changes a share by 10 to 60% of itself."}, "notes": ["Our DFT code projects the states on free atoms' orbitals, made orthogonal by Löwdin's method, and our own script averages over energy, so counts and shares are approximate.", "A shell's centre is the mean energy of the middle 80% of its filled states, over all its element's atoms, and its marks are the means around their 10% and 90% points. Its count includes its share of the bonds, so a formally empty shell has one too.", "What a shell has below the lowest energy that is counted, as in the 2s bands of N, O and F, is left out, so its count can be short.", "Energies are from the valence-band top, and states are counted down to −12 eV. A shell may have gaps between its marks, so its centre is a mean and needn't be a level. Weight in a distant band can pull a mark far out, and the centre too.", "The U lowers the filled states of the shell that it acts on and raises the empty ones, so these figures depend on its size.", "The shares of the highest filled and the lowest empty state are means over any states that are degenerate with them. Those within 0.3 eV can differ, since a flatter band nearby can outweigh that state.", "The rest of the states lies in shells that aren't named, such as most elements' outer s, or in no orbital, as between the atoms. Most metals' empty p shells aren't projected on, so their neighbours' counts and shares take in part of that weight.", "The empty d shells of Sr and Ca are projected on for the shares, and not for the counts.", "The d shells of Sr and Ca are wide enough to take in part of the neighbours' states, so their weight in the filled states can be too high.", "The remaining notes are on the crystal's structure and ground state.", "In our tests on oxides, the gap in r²SCAN with a U missed measured ones by 0.5 eV on average, and was about as often too wide as too narrow.", "r²SCAN+U can choose the wrong magnetic order, or give one to a crystal that really has none."], "caution": "The crystal's structure or ground state is in some doubt; see the notes after the results.", "structure": {"cell": {"a": 7.618, "b": 7.718, "c": 7.614, "alpha": 89.3, "beta": 90.44, "gamma": 90.06}, "sites": [["Sr", "1a", -0.0092, -0.0188, -0.004], ["Ca", "1a", 0.5113, 0.4703, 0.5111], ["Ca", "1a", 0.5099, 0.9905, 0.5292], ["Ca", "1a", 0.5026, 0.494, 0.0357], ["Ca", "1a", 0.5094, 0.996, 1.012], ["Ca", "1a", 0.9736, 0.5279, 0.4817], ["Ca", "1a", 0.9632, 0.5073, 0.0177], ["Ca", "1a", 0.999, 0.0193, 0.4854], ["Mn", "1a", 0.2593, 0.7716, 0.2579], ["Mn", "1a", 0.748, 0.2568, 0.2568], ["Mn", "1a", 0.7535, 0.2323, 0.7547], ["Mn", "1a", 0.7437, 0.7515, 0.2596], ["Mn", "1a", 0.7463, 0.7387, 0.7519], ["Ti", "1a", 0.2523, 0.2568, 0.2578], ["Ti", "1a", 0.2423, 0.2775, 0.7555], ["Ti", "1a", 0.2475, 0.7294, 0.7428], ["O", "1a", 0, 0.7337, 0.235], ["O", "1a", -0.0064, 0.7392, 0.7869], ["O", "1a", 0.034, 0.1622, 0.7363], ["O", "1a", 0.2142, 0.0208, 0.2247], ["O", "1a", 0.2349, 0.8555, 0.5429], ["O", "1a", 0.216, 0.3315, -0.0013], ["O", "1a", 0.2952, 0.2295, 0.4978], ["O", "1a", 0.2871, 0.7971, 0.9695], ["O", "1a", 0.2193, 0.5013, 0.6745], ["O", "1a", 0.2976, 0.5296, 0.2838], ["O", "1a", 0.4737, 0.2198, 0.7934], ["O", "1a", 0.5038, 0.23, 0.2096], ["O", "1a", 0.5042, 0.7064, 0.7096], ["O", "1a", 0.5108, 0.8294, 0.2738], ["O", "1a", 0.7117, 0.5041, 0.2855], ["O", "1a", 0.7169, 0.7196, 0.0043], ["O", "1a", 0.7736, 0.4826, 0.7214], ["O", "1a", 0.7229, 0.2021, 0.5029], ["O", "1a", 0.7871, 0.2535, 0.0066], ["O", "1a", 0.7172, 0.9779, 0.7844], ["O", "1a", 0.7868, 0.7882, 0.5038], ["O", "1a", 0.9951, 0.2842, 0.2933]], "relaxed_in": "r²SCAN+U (U = 1.7 eV on Mn and 1.4 eV on Ti)", "starting_structure": "a calculated one from the Materials Project"}, "values": {"filled_shells": {"Mn 3d": {"electrons_per_atom": 4.9, "centre_eV": -3.87, "lower_mark_eV": -5.7, "upper_mark_eV": -1.0}, "Ti 3d": {"electrons_per_atom": 2.0, "centre_eV": -3.94, "lower_mark_eV": -5.1, "upper_mark_eV": -2.1}, "O 2p": {"electrons_per_atom": 5.1, "centre_eV": -2.98, "lower_mark_eV": -5.1, "upper_mark_eV": -1.2}}, "shares_within_0.3_eV_of_the_valence_band_top_percent": {"O 2p": 49, "Mn 3d": 40, "Ti 3d": 3, "Ca 3d": 1, "the rest": 7}, "shares_within_0.3_eV_of_the_conduction_band_bottom_percent": {"Mn 3d": 60, "O 2p": 28, "Ti 3d": 1, "Ca 3d": 1, "the rest": 10}, "shares_of_the_highest_filled_state_percent": {"O 2p": 50, "Mn 3d": 40, "Ti 3d": 2, "Ca 3d": 1, "the rest": 7}, "shares_of_the_lowest_empty_state_percent": {"Mn 3d": 62, "O 2p": 25, "Ti 3d": 2, "Ca 3d": 1, "the rest": 10}, "other_spins_edge_below_the_valence_band_top_eV": 0.13, "other_spins_edge_above_the_conduction_band_bottom_eV": 0.5, "top_and_bottom_have_opposite_spins": false}, "ground_state": {"method": "r²SCAN+U", "program": "our DFT code", "energy_above_hull_meV_per_atom": 94, "magnetic_order": "ferrimagnetic", "kind_of_order_is_decided_in_this_method": false}, "notes_on_the_results": {"notes": ["The remaining notes are on the crystal's structure and ground state.", "The crystal's relaxation moved far from the starting structure.", "The magnetic order is undecided, since the lowest states are too close to rank with confidence.", "Against the structure on which the magnetic orders were first compared, the lowest one's relaxation strains the crystal by up to 1.3% and shifts atoms by up to 0.13 Å.", "The electrons with a U may settle in several states, and this is the lowest that a search found in this cell."]}, "run_times": {"this_property": ["Our DFT code, r²SCAN+U single point with density of states, 2 runs (38 atoms, 4×4×4 k-mesh, 448-point k-mesh for the density of states, spin-polarised): 20 min each on 16 vCPUs (Intel Xeon).", "Of these, the runs added for the analysis of the shells (methods run: r²SCAN+U) used 5.4 vCPU-hours.", "Of these, the runs added for the analysis of the band edges (methods run: r²SCAN+U) used 5.4 vCPU-hours.", "A calculation may also rest on runs that weren't added for it."]}}